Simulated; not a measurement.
{"property": "adsorption energy", "adsorbate": "EtSH", "adsorbate_name": "ethanethiol", "adsorbate_formula": "C2H6S", "surface": "bare monoclinic WO₃(001)", "series": ["Adsorption of H2S and the thiols, RSH, on bare monoclinic WO₃(001), changing the group R", "Adsorption of ethyl compounds, EtX, on bare monoclinic WO₃(001), changing the head group X", "Adsorption of EtSH on bare oxides, changing the oxide"], "definition": "The energy of the slab with one adsorbate, less those of the relaxed clean slab and the free adsorbate, so that a negative one means binding. It has no zero-point, thermal or spin–orbit term.", "method": "Plane-wave PAW DFT, with a dipole correction and Gaussian smearing of 0.01 eV, extrapolated to none. r²SCAN+rVV10 relaxed the slabs at a cutoff of 570 eV with a shifted 2×2 mesh. rev-vdW-DF2, RPBE-D3, HSE06-D3 and ωB97M-V are self-consistent single points on those structures, at 510 eV (570 for ωB97M-V). D3 is the dftd3 library's, with zero damping for RPBE and Becke–Johnson damping for HSE06. The free adsorbate is in a box, at Γ, relaxed from a conformer that the learned potential OrbMol chose. The DFT code's cutoffs are the middle of a smooth edge, and its single points have its search for lower electronic states. The slab's runs have no spin, and that with the adsorbate was tested for a magnetic state.", "slab": "The slab was cut from the bulk crystal, with 4 layers of octahedra, of which the lowest 2 are held. Half of the outer W keep their upright O. Its back is bare and relaxed. Its cell has 96 O and 32 W, and one adsorbate on one side, which is 0.92 per nm².", "search": "The learned potential PET-MAD with D3 proposed poses from 80 starts and 48 further moves. DFT took a few steps in 10 trials, and went on to relax 5. The search was for the whole molecule, and didn't look for its reactions, whose products may lie much lower. Starts were put in contact, so a barrier may lie between the gas and a structure here.", "known_errors": "Against 25 measured energies of small molecules on bare MgO, TiO₂ and ZnO, r²SCAN+rVV10 passed our check. It missed them by 0.12 eV on average (20% of their mean), always binding too strongly, and changes between like cases by 0.08 eV (23%). The other methods' errors in the energies were 9% in rev-vdW-DF2, 17% in RPBE-D3, 24% in HSE06-D3 and 19% in ωB97M-V. None of those adsorbates had S, so this case counts as unchecked. In 76 adsorptions of molecules on silicon and, less often, its oxide and nitride, mostly weak ones, the mean differences from our values corrected to CCSD(T) were 8% (0.05 eV) for r²SCAN+rVV10, 10% for rev-vdW-DF2, 12% for ωB97M-V, 15% for RPBE-D3 and 17% for HSE06-D3. In 70 random cases, two searches that were at least as thorough as this one differed by over 0.05 eV in five (by up to 1.2 eV, or about 50%), and in a sixth only one of them found a minimum with the molecule whole. So a lower structure is missed in a few per cent or more. In 25 cases, 1.3 to 2 times the area moved the energy by 0.02 eV on average (1%), and 0.19 at most. In 27 cases on nine crystalline faces, a slab half as thick again moved it by 0.01 eV on average (1%) and 0.08 at most, but on rutile TiO₂(110) the thickness moved it by up to 0.3 eV (12%).", "notes": ["The crystal's relaxed lattice is up to 2.5% from the measured one (Acta Cryst. B 25, 1420), and the slab's W planes lie 3 to 4% further apart than in that relaxed crystal."], "adsorption_energy_eV": {"r²SCAN+rVV10": -1.14, "rev-vdW-DF2": -0.97, "RPBE-D3": -0.93, "HSE06-D3": -1.15, "ωB97M-V": -1.08}, "agreement": "The 5 functionals agree on the sign. They span 0.22 eV, or 19% of r²SCAN+rVV10's value.", "log10_of_the_desorption_rate_per_s": {"about": "Only an estimate, which takes the binding energy for the barrier. Its prefactor of 1e16 per second is assumed, and could be off by two or three powers of ten. Each 0.1 eV of error in the energy is about another, and r²SCAN+rVV10 mostly binds too strongly, so the true rate is probably higher, and may lie outside the range. A reaction may come first.", "150 °C": {"r²SCAN+rVV10": 2, "range_over_the_functionals": [2, 5]}, "300 °C": {"r²SCAN+rVV10": 6, "range_over_the_functionals": [6, 8]}}, "in_r²SCAN+rVV10": {"geometry": {"about": "A bond here is a distance within 0.4 Å of the sum of two covalent radii, or 0.3 Å with H.", "binding": "Its S is bonded to 1 W of the surface.", "bonds_to_the_surface": {"adsorbate S (which had bonds to 1 C and 1 H) to surface W (which had bonds to 5 O)": {"ang": [2.8], "bond_index_ICOBI": [0.3]}}, "height_of_its_lowest_S_over_the_outermost_O_ang": 0.45, "angles_free_and_adsorbed_deg": {"at its bonded S": [[96.6], [96.9]]}, "largest_move_in_the_slab_but_for_H_ang": {"O": 0.11}, "shortest_distance_to_its_periodic_images_ang": 7.6}, "parts_of_the_energy_eV": {"straining_the_slab": 0.19, "straining_the_adsorbate": 0.01, "joining_the_two_in_those_shapes": -1.34}, "rVV10's_term_within_the_whole_eV": -0.34, "bader_charges_e": {"net_on_the_adsorbate's_atoms": 0.16, "at_its_closest_bonds_before_and_after": {"adsorbate S (which had bonds to 1 C and 1 H)": [0.0, -0.02], "surface W (which had bonds to 5 O)": [3.13, 3.11]}}, "dipole_of_the_free_adsorbate_debye": 1.72, "shift_of_the_vacuum_level_on_adsorption_eV": -0.7, "other_relaxed_structures": [{"binding": "Its H is near enough to the surface's W for a long or partial bond.", "closest_bonds": ["adsorbate H (which had bonds to 1 C) to surface W (which had bonds to 5 O), 2.62 Å"], "energy_from_the_same_zero_eV": -0.48}], "structure": {"about": "In Å, from the slab's nearest atom, with z along the outward normal.", "cell_ang": [[10.416, 0.0, 0.0], [-0.042, 10.416, 0.0], [0.0, 0.0, 37.0]], "adsorbate": ["C -2.21 -0.52 2.52", "C -2.81 -0.77 1.16", "S -2.26 -2.36 0.45", "H -2.60 0.41 2.93", "H -2.46 -1.33 3.22", "H -1.12 -0.44 2.46", "H -3.90 -0.85 1.20", "H -2.56 0.02 0.45", "H -0.94 -2.11 0.49"], "nearest_atoms_of_the_slab": ["O 0.00 0.00 0.00", "O -5.60 0.34 -0.01", "O -3.81 -0.79 -1.78", "W -2.65 -2.20 -2.31", "O -1.52 1.53 -1.73", "O -0.34 -4.85 0.00", "O -1.21 -1.04 -2.24", "O -4.07 -3.39 -1.75", "O -1.49 -3.69 -2.21", "O -4.09 1.88 -1.71", "O 1.13 -3.31 -1.71", "W 0.03 0.34 -1.66", "W -5.27 0.41 -1.67", "W -0.03 -4.80 -1.66", "O 1.45 -0.81 -2.16"]}}, "orbital_levels_from_the_vacuum_eV": {"about": "A thin slab's edges differ from a thick crystal's, and may be those of either face. An empty level within 1.2 eV of the vacuum is left out.", "r²SCAN+rVV10": {"clean_slab_over_the_whole_zone": {"highest_filled": -8.24, "lowest_empty": -6.9}, "free_adsorbate": {"highest_filled": -5.78}, "clean_slab_on_the_mesh": {"highest_filled": -8.37, "lowest_empty": -6.31}, "with_the_adsorbate_on_the_mesh": {"highest_filled": -7.16, "lowest_empty": -5.61, "shares_of_those_on_the_adsorbate": [0.79, 0.0]}}, "HSE06": {"clean_slab_over_the_whole_zone": {"highest_filled": -8.99, "lowest_empty": -6.78}, "free_adsorbate": {"highest_filled": -6.4}, "clean_slab_on_the_mesh": {"highest_filled": -9.12, "lowest_empty": -6.17}, "with_the_adsorbate_on_the_mesh": {"highest_filled": -7.74, "lowest_empty": -5.47, "shares_of_those_on_the_adsorbate": [0.79, 0.0]}}}, "runs_below": "They are those on the slab with its adsorbate, and any that ran out of memory. The references' had like inputs, and are left out with their warnings. The first steps were stopped after six on purpose, which the DFT code can call a failure.", "run_times": ["search for poses with the learned potential PET-MAD-S 1.6.0 and D3 (137 atoms): 2,131 s on 16 vCPUs (AMD EPYC).", "r²SCAN+rVV10 first steps from several poses in the DFT code, 3 runs (137 atoms): 2,502 to 4,160 s each on 8 vCPUs (Intel Xeon).", "r²SCAN+rVV10 relaxation, 3 runs (137 atoms): 208 to 788 s each on 8 vCPUs (AMD EPYC, Intel Xeon).", "r²SCAN+rVV10 single point, 3 runs (137 atoms): 429 to 2,266 s each on 16 vCPUs (Intel Xeon).", "rev-vdW-DF2 and RPBE single points (137 atoms): 150 s on 8 vCPUs (AMD EPYC).", "HSE06 single point (137 atoms): 1,360 s on 16 vCPUs (AMD EPYC).", "run in the DFT code that needed more memory: 1,901 s on 16 vCPUs (AMD EPYC).", "ωB97M-V single point (137 atoms): 1,939 s on 32 vCPUs (AMD EPYC)."]}